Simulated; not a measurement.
{"formula": "Bi6O8S", "space_group": "R-3", "property": "vacancy", "of": {"defect": "Bi vacancy", "charge": 0}, "method": {"name": "r²SCAN supercell, relaxed in a fixed cell", "program": "dft", "known_error": "In 25 pure metals the vacancy's energy was 0.3 eV from the measured one on average and up to 1.1 eV off, and five vacancies other than O's in compounds with a gap were 0.2 to 1.1 eV too low; no alloy or metallic compound was checked, and of magnetic compounds only two oxides, whose O vacancies were 0.3 and 0.9 eV too high."}, "notes": ["Only the neutral defect was calculated, though in a crystal with a gap a charged one may cost less.", "The values leave out spin–orbit coupling.", "The remaining notes are on the crystal's structure and ground state.", "With spin–orbit coupling a gap in r²SCAN is usually too narrow, so it needn't be nearer the real one than the gap without."], "caution": "The crystal's structure or ground state is in some doubt; see the notes after the results.", "structure": {"cell": {"a": 6.885, "c": 20.487}, "sites": [["Bi", "18f", 0.0004, 0.3203, 0.428], ["O", "6c", 0, 0, 0.404], ["O", "18f", 0.0529, 0.6417, 0.8002], ["S", "3a", 0, 0, 0]], "relaxed_in": "r²SCAN", "starting_structure": "a calculated one from the Alexandria database"}, "values": {"formation_energy_with_its_atom_put_in_its_element_eV": null, "element_as": null, "change_of_net_moment_muB": null}, "ground_state": {"method": "r²SCAN", "program": "dft", "energy_above_hull_meV_per_atom": 26, "magnetic_order": "none"}, "notes_on_the_results": {"notes": ["Its energy isn't settled. Of the 29 atoms over 5.0 Å away, it moves 1 by more than the 0.5 Å that is allowed. The largest such move is O's 0.69 Å, so the supercell may be too small for it, or the crystal unstable. In a supercell of 60 atoms that repeats every 10.5 Å, the calculation gave 4.68 eV for the vacancy, against rhombohedral Bi (space group R-3m). The vacancy is set against the supercell relaxed without it, which lies 0.03 eV above the undistorted crystal. The cell's net moment changed by 1.00 μB. A lone vacancy's energy in this crystal may be very different, so nothing here counts as a value. A learned potential (PET-OMat) finds the crystal itself ready to distort, which may be its own error, so DFT started from the undistorted crystal. There was no general search for other minima, and one may be lower. Eight further starting structures for DFT had a new bond between two of the vacancy's anions, or one anion moved into the empty site. One of the second kind gave the lowest form.", "The remaining notes are on the crystal's structure and ground state.", "The crystal's relaxation moved far from the starting structure.", "Without spin–orbit coupling, a wide gap in r²SCAN of an oxide of Bi is typically within about 10% of the measured edge of absorption."]}, "run_times": {"this_property": ["The learned potential PET-OMat, relaxations of a supercell with a vacancy (59 atoms, 1 defect position): 85 s on 16 vCPUs (AMD EPYC).", "r²SCAN relaxation in a fixed cell (59 atoms, 9 k-points, 14 steps): 7.8 min on 4 vCPUs (AMD EPYC).", "r²SCAN relaxation in a fixed cell (59 atoms, 9 k-points, spin-polarised, 7 steps): 63 s on 16 vCPUs (AMD EPYC).", "r²SCAN single point, 4 runs: from 12 s (15 atoms, 36 k-points) to 95 s (59 atoms, 9 k-points, spin-polarised) on 4 vCPUs (AMD EPYC), summing to 3.6 min.", "r²SCAN relaxation in a fixed cell, 17 runs (9 k-points): from 42 s (60 atoms, 7 steps) to 4.3 min (59 atoms, spin-polarised, 22 steps) on 16 vCPUs (AMD EPYC), summing to 31 min.", "r²SCAN single point, 18 runs: from 34 s (59 atoms, 9 k-points, spin-polarised) to 1.8 min (59 atoms, 3×3×3 k-mesh, spin-polarised) on 16 vCPUs (AMD EPYC), summing to 14 min.", "Together these used 13 vCPU-hours.", "Its runs, timed or not, include those on the perfect crystal, but not any shared ones behind its element's energy."]}}